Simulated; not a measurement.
{"formula": "YZnSn2", "space_group": "P4/nmm", "property": "phonon-limited electrical resistivity", "method": {"name": "Harmonic phonons and their coupling to the electrons by linear response in PBEsol, with spin–orbit coupling, and then the Boltzmann equation, whose result our own script scales to the converged plasma energy", "program": "dft", "known_error": "In our tests on 16 heavy metals it gave 0.6 to 1.3 times the measured resistivities, and typically 0.85 times."}, "notes": ["The mesh of phonons stands for a supercell 12 Å wide. The electrons' smearing of 0.4 eV, with which the phonons were calculated, can hide a weak charge-density wave. For the sums over the Fermi surface, the phonons and their coupling were interpolated onto a much denser mesh.", "The resistivity that is given without an axis is the inverse of the conductivity's mean over directions, the mean free path is a mean too, and the plasma energy a root mean square.", "In our tests on 19 superconductors, which were without spin–orbit coupling, λ in PBEsol missed the value inferred from experiment by a factor of 1.4 on average.", "It's in PBEsol since we don't run r²SCAN's linear response with spin–orbit coupling.", "The remaining notes are on the crystal's structure and ground state.", "r²SCAN puts grey tin, the reference for Sn, about 0.1 eV per atom too far below white tin, the metal (against the real difference in Mehl et al., arXiv:2010.07168). So a metal's formation energy can be about 0.1 eV too high for each Sn atom, as our fit to measured intermetallics also finds, with a wide scatter. That changes its energy above the hull only where elemental Sn is a competing phase."], "caution": "Some of these results are doubtful; see the notes after them.", "values": {"resistivity_300K_microohm_cm": 32, "resistivity_by_axis_300K_microohm_cm": {"a": 27, "c": 51}, "resistivity_rise_300K_percent_per_K": 0.34, "resistivity_77K_microohm_cm": 6.9, "resistivity_of_8nm_wire_along_best_of_three_axes_300K_microohm_cm": 47, "current_weighted_mean_free_path_300K_nm": 5.4, "drude_lifetime_300K_fs": 6.3, "electronic_thermal_conductivity_by_wiedemann_franz_300K_W_per_m_K": 23, "plasma_energy_eV": 4.9, "plasma_energy_by_axis_eV": {"a": 5.3, "c": 4.0}, "root_mean_square_fermi_speed_1e6_m_per_s": 0.72, "states_of_both_spins_at_fermi_level_per_eV_per_atom": 0.4, "electron_phonon_coupling_lambda": 0.67, "transport_electron_phonon_coupling": 0.69, "phonon_energy_below_which_half_of_the_transport_coupling_lies_meV": 7.3, "phonon_energy_below_which_half_of_the_resistivity_at_77K_lies_meV": 4.1}, "structure": {"origin_choice": 2, "cell": {"a": 4.334, "c": 9.9}, "sites": [["Y", "2c", 0.25, 0.25, 0.2497], ["Zn", "2a", 0.75, 0.25, 0], ["Sn", "2b", 0.75, 0.25, 0.5], ["Sn", "2c", 0.25, 0.25, 0.8224]], "relaxed_in": "r²SCAN", "starting_structure": "a calculated one from the Materials Project"}, "ground_state": {"method": "r²SCAN", "program": "dft", "energy_above_hull_meV_per_atom": 32, "magnetic_order": "none"}, "notes_on_the_results": {"notes": ["A separate calculation in r²SCAN, without spin–orbit coupling, found an imaginary harmonic phonon, of 1.3i meV. That instability is slight enough to be an error of the meshes or the functional, but it makes these values less sure.", "The values aren't for the structure given, but for the one to which it relaxes again in PBEsol without spin–orbit coupling, where its volume is 3.6% smaller.", "In μΩ cm, the resistivity is 1207 times the transport coupling, λ_tr, over the square of the plasma energy in eV, times 0.98 for how fully 300 K excites the phonons, and times 0.95 for the rest: the current favours the states that scatter least, and the bands change within kT of the Fermi level. The rise with temperature and the value at 77 K are by Ziman's formula, which at 77 K lay 10 to 80% above the full Boltzmann equation in our tests.", "The wire is a square one along a, the best of three directions at right angles, whose walls scatter every electron diffusely. Wires in other directions may differ: in our two tests on cubic metals, they gave up to 7% more in NiAl, and about twice as much in ReO₃.", "The mean free path isn't scaled to the converged plasma energy, and its convergence with the mesh for the Fermi surface wasn't checked. With an eighth of the points on the mesh for the Fermi surface, the resistivity comes out 1% lower, and changes by up to 3% along single directions, and the wire's differs by under 1%. The full mesh's density of states is within 3% of the converged one. The phonons' own mesh wasn't refined. At q = (0, 0, 0.5), q = (0.5, 0, 0.5) and q = (0.5, 0.5, 0.5) in the reciprocal axes of the cell that is given, where a distortion would double the primitive cell, the phonons are merely interpolated, so an instability there could be missed."]}, "run_times": {"this_property": ["PBEsol single point, 2 runs (8 atoms): 5 s (64 k-points) and 13 s (486 k-points) on 4 vCPUs (AMD EPYC).", "PBEsol relaxation (8 atoms, 196 k-points, 6 steps): 11 s on 4 vCPUs (AMD EPYC).", "PBEsol+SOC DFPT electron–phonon coupling with its ground state, Boltzmann resistivity and Eliashberg equations (8 atoms, 216 k-points, 8-point q-mesh, 4,096-point fine k- and q-mesh): 77 min on 60 vCPUs (Intel Xeon).", "Together these used 77 vCPU-hours."]}}